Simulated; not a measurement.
{"formula": "YbPO4", "space_group": "I4_1/amd", "property": "lattice thermal conductivity", "of": {"temperature_K": 300}, "method": {"name": "the phonons' Boltzmann equation with three-phonon, four-phonon and isotope scattering but none by spins, and wave-like tunnelling between branches, on forces from r²SCAN", "program": "The DFT code, phono3py 4.13 and FourPhonon 1.3, with our own scripts for the force constants", "known_error": "In our test of r²SCAN near 300 K on 44 crystals that are bonded in three dimensions, it lay typically 13% above single crystals' measured values and 50% above polycrystals', and one in ten was off by a factor of 2. None of those was a metal or a magnet, or held hydrogen."}, "notes": ["The conductivity is a mean over directions, for the perfect lattice as it is at 0 K, whether or not that survives to this temperature.", "The force constants were fitted to the forces in 20 randomly displaced supercells, with Born charges found by perturbation theory with PBEsol+U, on the crystal as relaxed in that, with a U of 5.4 eV on Yb.", "The forces are those of the ferromagnetic state that was calculated, at 0 K. Heat that the spins carry is left out, and so is their scattering of phonons. That scattering would lower the lattice's part, above all where the spins are disordered. In our test at 300 K, MnF₂, MnO and MnTe, and NiO and Fe₂O₃ with a U, came out at 0.7 to 1.4 times their measured conductivities, but Cr₂O₃ at 3.4 times.", "The strongest bonds set the cubic forces' share, which says little of a loosely held atom.", "The carriers' medians are weighted by the heat that each mode carries, and that of the free path needn't be the product of the other two. These medians follow whichever modes still carry the heat, so more scattering can raise them.", "Branches are counted from the lowest at each wavevector.", "The phonons' mesh has 686 wavevectors, and a listed mode's share of the heat is that of all its equivalent wavevectors together. The modes nearest Γ also stand for the longer waves that the mesh misses, so their shares, and those of the lowest frequencies, depend on the mesh.", "Tunnelling between branches is in the conductivity, and is left out of the shares of the heat and of the medians.", "The crystal is taken as perfectly ordered, and any mixing of its elements on one kind of site, as in a solid solution, would usually lower the conductivity, and greatly if their masses differ widely.", "The heat capacity and the diffusivity too are the vibrations' alone.", "Wavevectors q are in the reciprocal axes of the conventional cell.", "The values leave out spin–orbit coupling.", "The remaining notes are on the crystal's structure and ground state.", "r²SCAN binds trivalent Yb too weakly, by about 0.6 eV for each Yb atom beyond its usual error, and divalent YbCl₂ by 0.4, in our tests against measurement. It also puts Yb's filled 4f levels too high, which narrows the gap of a compound of divalent Yb or closes it.", "Beside the open 4f shell of trivalent Ce, Eu or Yb, the gap in r²SCAN usually opens at the 4f levels, and was 4 to 8 times too narrow in our tests on five oxides.", "r²SCAN can choose the wrong magnetic order, or give one to a crystal that really has none."], "caution": "Some of these results are doubtful; see the notes after them.", "structure": {"origin_choice": 2, "cell": {"a": 6.826, "c": 5.966}, "sites": [["Yb", "4a", 0, 0.75, 0.125], ["P", "4b", 0, 0.25, 0.375], ["O", "16h", 0, 0.0741, 0.2134]], "relaxed_in": "r²SCAN", "starting_structure": "a measured one from the Crystallography Open Database"}, "values": {"conductivity_W_per_m_K": 13, "conductivity_by_axis_W_per_m_K": {"a": 11, "b": 11, "c": 15}, "isotopically_pure_conductivity_W_per_m_K": 13, "conductivity_in_100_nm_grains_W_per_m_K": 7.3, "conductivity_by_axis_within_one_100_nm_grain_W_per_m_K": {"a": 6.6, "b": 6.6, "c": 8.7}, "frequency_below_which_heat_is_carried_in_100_nm_grains_cm-1": {"50%": 84, "90%": 203}, "percent_of_heat_by_the_lowest_three_branches_in_100_nm_grains": 67, "lattice_thermal_diffusivity_mm2_per_s": 5.3, "isochoric_heat_capacity_MJ_per_m3_K": 2.39, "heat_carriers": {"median_free_path_nm": 65, "median_speed_km_per_s": 3.3, "median_lifetime_ps": 20, "percent_of_heat_capacity_that_carries_half_the_heat": 1.1}, "frequency_below_which_heat_is_carried_cm-1": {"50%": 68, "90%": 158}, "percent_of_heat_by_frequency_cm-1": {"0 to 50": 25, "50 to 100": 50, "100 to 150": 13, "150 to 200": 6, "200 to 250": 1, "250 to 300": 1, "over 300": 4}, "percent_of_heat_by_branch": {"1": 35, "2": 23, "3": 21, "4": 3, "5": 2, "6": 4, "7 to 36": 12}, "modes_that_carry_the_most_heat": [{"branch": 3, "at": "q = (1/7, 0, 1/7)", "equivalent_wavevectors": 8, "frequency_cm-1": 72, "speed_km_per_s": 6.7, "lifetime_ps": 23, "percent_of_heat": 4.6}, {"branch": 2, "at": "q = (1/7, 0, 0)", "equivalent_wavevectors": 4, "frequency_cm-1": 25, "speed_km_per_s": 3.5, "lifetime_ps": 120, "percent_of_heat": 3.6}, {"branch": 1, "at": "q = (1/7, 0, 1/7)", "equivalent_wavevectors": 8, "frequency_cm-1": 30, "speed_km_per_s": 3.1, "lifetime_ps": 75, "percent_of_heat": 3.4}, {"branch": 3, "at": "q = (1/7, 1/7, 1/7)", "equivalent_wavevectors": 8, "frequency_cm-1": 79, "speed_km_per_s": 6.2, "lifetime_ps": 20, "percent_of_heat": 3.2}, {"branch": 1, "at": "q = (1/7, 0, 0)", "equivalent_wavevectors": 4, "frequency_cm-1": 13, "speed_km_per_s": 1.8, "lifetime_ps": 420, "percent_of_heat": 3.2}, {"branch": 3, "at": "q = (0, 0, 1/7)", "equivalent_wavevectors": 2, "frequency_cm-1": 61, "speed_km_per_s": 7.5, "lifetime_ps": 38, "percent_of_heat": 3.0}, {"branch": 3, "at": "q = (1/7, 0, 0)", "equivalent_wavevectors": 4, "frequency_cm-1": 46, "speed_km_per_s": 6.4, "lifetime_ps": 30, "percent_of_heat": 3.0}, {"branch": 1, "at": "q = (2/7, 1/7, 0)", "equivalent_wavevectors": 8, "frequency_cm-1": 51, "speed_km_per_s": 5.3, "lifetime_ps": 24, "percent_of_heat": 2.3}], "heat_capacity_weighted_anharmonic_linewidth_percent_of_frequency": 1.3, "cubic_forces_at_classical_thermal_displacements_percent_of_harmonic": 13, "four_phonon_percent_of_heat_carrying_phonons_scattering": 7, "tunnelling_percent_of_conductivity": 2}, "measured": ["The measured thermal conductivity of the lattice is 11.71 W/(m K), at 293 K (quoted by Chong et al., RSC Advances, 2024).", "Defects scatter too, so a real sample's value tends to lie below a perfect crystal's.", "Measured: thermal conductivity 11.71 W/(m K) (polycrystal, 98% dense, 293 K, from thermal diffusivity and specific heat)."], "ground_state": {"method": "r²SCAN", "program": "dft", "energy_above_hull_meV_per_atom": 0, "magnetic_order": "ferromagnetic", "kind_of_order_is_decided_in_this_method": false}, "notes_on_the_results": {"notes": ["The conductivity would be 10% higher without four-phonon scattering, and 1% higher in the relaxation-time approximation.", "Our own correction for the longest sound waves, which phono3py's mesh samples poorly, gives 13% of the conductivity.", "The grains' walls are taken to scatter every phonon. The conductivity in grains includes 0.26 W/(m K) of tunnelling, which was calculated again with the walls' scattering added to the modes' widths. The values by axis within one grain include tunnelling.", "By the fitted force constants, the lowest optical mode at Γ is 105 cm⁻¹, moving the atoms mostly perpendicular to c, with 100% of its kinetic energy on O; and the lowest mode of the waves that double the cell, at the zone-boundary point q = (0, 0, 1), is 59 cm⁻¹, moving the atoms mostly perpendicular to c, with 78% of its kinetic energy on Yb and 15% on O. A mode can be low because its atoms are heavy, so these shares needn't show which atom is held most loosely.", "The fitted force constants give no imaginary phonon.", "Its harmonic spectrum, by frozen waves, isn't settled, since in the runs for the forces the crystal didn't keep the energy or the gap with which it relaxed. So its stability isn't known, and the same may have spoilt the numbers here.", "The remaining notes are on the crystal's structure and ground state.", "The magnetic order is undecided, since the lowest states are too close to rank with confidence.", "The gap depends on the order: in r²SCAN and on the same k-points, another state, with opposed spins and no net moment, has a gap that is 0.07 eV wider.", "The bands are those of the cell of 48 atoms that gives the energy. It is made of copies or near copies of a smaller one, of 12 atoms, but a fresh run in that ended 3.5 meV per atom higher, with a gap of 0.78 eV on its own k-mesh. Such a difference can come from another state of the electrons, from a slight distortion that is lost, or from the k-mesh.", "A further start on the same structure and k-points, with the DFT code's light search for a lower state, ended at the same energy. That search tries few states, and is no full test of this one's stability, so there may be a lower one, with other bands.", "No gap with spin–orbit coupling is given, since the r²SCAN runs with it weren't set up from these bands."]}, "run_times": {"this_property": ["Drawing of randomly displaced supercells: 4 s on 4 vCPUs (AMD EPYC).", "r²SCAN single point, 24 runs (spin-polarised): from 4.0 min (192 atoms, 4 k-points) to 22 min (240 atoms, 9 k-points) on 16 vCPUs (AMD EPYC), summing to 3.2 h.", "PBEsol+U single point, 2 runs (48 atoms, 16 k-points, spin-polarised): 33 to 64 s each on 16 vCPUs (AMD EPYC).", "PBEsol+U single point (12 atoms, 256 k-points, spin-polarised): 52 s on 4 vCPUs (AMD EPYC).", "PBEsol+U search for the lowest filling of the orbitals (48 atoms, 8 k-points, spin-polarised, light settings): 6.2 min on 16 vCPUs (AMD EPYC).", "PBEsol+U relaxation, 2 runs (48 atoms, spin-polarised): 3.9 min (4×4×4 k-mesh, 2 steps) and 4.6 min (16 k-points, 9 steps) on 16 vCPUs (AMD EPYC).", "PBEsol+U single point with band energies (12 atoms, 256 k-points, bands at 77 k-points, spin-polarised): 24 s on 16 vCPUs (AMD EPYC).", "PBEsol+U single point with band energies (12 atoms, 256 k-points, bands at 33 k-points, spin-polarised): 60 s on 4 vCPUs (AMD EPYC).", "PBEsol+U DFPT permittivity and Born charges with their ground state (12 atoms, 108 k-points, 192-point k-mesh for the field's response in a reduced basis, 576-point k-mesh for the sum of the electric susceptibility, spin-polarised): 3.7 min on 16 vCPUs (AMD EPYC).", "phono3py and FourPhonon, phonon Boltzmann transport with three-phonon scattering and randomly sampled four-phonon processes, after a fit of force constants to given forces (12 atoms, 686 three-phonon q-points): 2.4 min on 16 vCPUs (AMD EPYC).", "Together these used 58 vCPU-hours."]}}